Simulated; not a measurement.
{"formula": "C2H8N2O3", "space_group": "Pna2_1", "property": "electric field gradients and quadrupole couplings", "method": {"name": "r²SCAN+rVV10", "program": "dft", "known_error": "In our tests on 74 crystals, 83 quadrupole couplings of various elements lay typically 10% from the measured ones, and within 25% four times in five, though small ones can be far off."}, "notes": ["The gradients are for atoms at rest. Vzz is the tensor's principal value of largest size. A coupling is the size of eQVzz/h, for the isotope's tabulated quadrupole moment Q (Stone, IAEA, INDC(NDS)-0833, 2021). A site's number counts its element's sites in the structure's order.", "Our tests had no ²H, and no ¹⁴N in a molecule. Where water or a CH₃, NH₃ or NH₄ group turns, a measured coupling is an average, and can be far smaller.", "The remaining notes are on the crystal's structure and ground state.", "In a crystal of molecules, the gap in r²SCAN+rVV10 was typically 35 to 45% narrower than by G₀W₀ in our tests."], "caution": "Some of these results are doubtful; see the notes after them.", "values": {"sites": {"C1": {"Vzz_1e21_V_per_m2": 3.71, "asymmetry": 0.03}, "C2": {"Vzz_1e21_V_per_m2": 3.92, "asymmetry": 0.03}, "H1": {"Vzz_1e21_V_per_m2": 2.78, "asymmetry": 0.06, "isotope": "2H", "quadrupole_coupling_size_MHz": 0.192, "highest_NQR_line_MHz": 0.147}, "H2": {"Vzz_1e21_V_per_m2": 2.7, "asymmetry": 0.07, "isotope": "2H", "quadrupole_coupling_size_MHz": 0.186, "highest_NQR_line_MHz": 0.143}, "H3": {"Vzz_1e21_V_per_m2": 2.47, "asymmetry": 0.05, "isotope": "2H", "quadrupole_coupling_size_MHz": 0.171, "highest_NQR_line_MHz": 0.13}, "H4": {"Vzz_1e21_V_per_m2": 2.76, "asymmetry": 0.07, "isotope": "2H", "quadrupole_coupling_size_MHz": 0.191, "highest_NQR_line_MHz": 0.146}, "H5": {"Vzz_1e21_V_per_m2": 2.71, "asymmetry": 0.08, "isotope": "2H", "quadrupole_coupling_size_MHz": 0.187, "highest_NQR_line_MHz": 0.144}, "H6": {"Vzz_1e21_V_per_m2": 2.89, "asymmetry": 0.05, "isotope": "2H", "quadrupole_coupling_size_MHz": 0.2, "highest_NQR_line_MHz": 0.152}, "H7": {"Vzz_1e21_V_per_m2": 2.74, "asymmetry": 0.08, "isotope": "2H", "quadrupole_coupling_size_MHz": 0.189, "highest_NQR_line_MHz": 0.145}, "H8": {"Vzz_1e21_V_per_m2": 2.76, "asymmetry": 0.06, "isotope": "2H", "quadrupole_coupling_size_MHz": 0.191, "highest_NQR_line_MHz": 0.146}, "O1": {"Vzz_1e21_V_per_m2": 21.7, "asymmetry": 0.74, "isotope": "17O", "quadrupole_coupling_size_MHz": 13.4, "highest_NQR_line_MHz": 3.71}, "O2": {"Vzz_1e21_V_per_m2": 21.4, "asymmetry": 0.87, "isotope": "17O", "quadrupole_coupling_size_MHz": 13.2, "highest_NQR_line_MHz": 3.58}, "O3": {"Vzz_1e21_V_per_m2": 21.4, "asymmetry": 0.9, "isotope": "17O", "quadrupole_coupling_size_MHz": 13.3, "highest_NQR_line_MHz": 3.57}, "N1": {"Vzz_1e21_V_per_m2": 0.159, "asymmetry": 0.68, "Vzz_axis": "towards a neighbouring O", "isotope": "14N", "quadrupole_coupling_size_MHz": 0.078, "highest_NQR_line_MHz": 0.072}, "N2": {"Vzz_1e21_V_per_m2": 2.55, "asymmetry": 0.96, "Vzz_axis": "at 88° to the line to its nearest atom, an H", "isotope": "14N", "quadrupole_coupling_size_MHz": 1.26, "highest_NQR_line_MHz": 1.25}}}, "structure": {"cell": {"a": 9.846, "b": 9.481, "c": 5.444}, "sites": [["C", "4a", 0.1827, 0.0572, 0], ["C", "4a", 0.2035, 0.925, 0.3889], ["H", "4a", 0.0951, -0.0042, 0.9418], ["H", "4a", 0.1222, 0.8511, 0.3464], ["H", "4a", 0.1405, 0.5201, 0.6942], ["H", "4a", 0.151, 0.148, 0.1079], ["H", "4a", 0.163, 0.0195, 0.4747], ["H", "4a", 0.2031, 0.3774, 0.5618], ["H", "4a", 0.2209, 0.3767, 1.0078], ["H", "4a", 0.2411, 0.0919, 0.8416], ["O", "4a", 0.0187, 0.3994, 0.2869], ["O", "4a", 0.0493, 0.235, 0.5598], ["O", "4a", 0.1523, 0.7265, 0.9104], ["N", "4a", 0.0285, 0.6982, 0.9201], ["N", "4a", 0.2303, 0.4671, 0.6558]], "relaxed_in": "r²SCAN+rVV10", "starting_structure": "a measured one from the Crystallography Open Database"}, "ground_state": {"method": "r²SCAN+rVV10", "program": "dft", "energy_above_hull_meV_per_atom": 397, "magnetic_order": "none"}, "notes_on_the_results": {"notes": ["By Löwdin's projections, N1's p orbital along the axis of Vzz holds 0.98 electrons, and the two across it 1.07 each on average; N2's p orbital along the axis of Vzz holds 1.21 electrons, and the two across it 1.36 each on average. These counts move charge from anions to cations, so they compare only between sites with like neighbours, and to about 0.03 electron. In our tests an imbalance of under 0.2 electron followed the gradient poorly.", "Where the asymmetry is near 1, Vzz's sign and axis say little.", "The remaining notes are on the crystal's structure and ground state.", "Its volume ends 9% smaller than in the measured structure from which it began. The calculation leaves out thermal and zero-point expansion."]}, "run_times": {"this_property": ["r²SCAN+rVV10 single point with electric field gradients (60 atoms, 90 k-points): 13 s on 16 vCPUs (AMD EPYC).", "r²SCAN+rVV10 single point (60 atoms, 90 k-points): 37 s on 16 vCPUs (Intel Xeon).", "Together these used 13 vCPU-minutes."]}}